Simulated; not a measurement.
{"formula": "Na2MgPuTe4", "space_group": "P2/m", "property": "magnetic ground state among collinear orders", "method": {"name": "r²SCAN+rVV10", "program": "dft", "known_error": "On compounds of Ce, Yb and the actinides in our tests, it told rightly whether a magnet has a net moment or is an antiferromagnet in 29 of 41, and gave moments to 30 of 43 that have no magnetic order."}, "notes": ["The moments are spins alone, and a site's is that within a sphere whose radius is about 0.4 of its atom's shortest bond.", "A label such as Te1 counts that element's sites, in the structure's order.", "The values with spin–orbit coupling rest on a further run, with no atom moved and the spins started along c. All the others leave it out. A small change in an actinide's spin doesn't show that the coupling matters little.", "A partly filled 5f shell has several states in r²SCAN, and a calculation can end in one that is up to 0.1 eV per atom above the lowest, with another gap and another ranking of the magnetic orders.", "The moments on plutonium are the spins alone, without the orbital moment, which opposes the spin and is usually as large or larger. The real moments on plutonium, and their order, may be quite different, or they may vanish. With five 5f electrons plutonium's real moment is about 1 μB at most, and with six it is zero, so a larger spin here doesn't mean a larger real moment.", "The fillings of the 5f orbitals in these states weren't compared, so some of the difference between them may not be a coupling of the spins."], "caution": "Some of these results are doubtful; see the notes after them.", "values": {"magnetic_order": "antiferromagnetic", "kind_of_order_is_decided_in_this_method": true, "net_moment_μB_per_formula_unit": 0.0, "site_moments_μB": {"Pu": [4.59, -4.59], "Te1": [0.09, -0.09]}, "with_spin_orbit": {"sizes_of_spin_moments_μB": {"Pu": 4.31}}, "without_it_on_the_same_k_points": {"sizes_of_spin_moments_μB": {"Pu": 4.59}}, "list_of_orders": [{"order": "the ground state's order (spins opposed in all of the Pu–Pu pairs at 4.37 Å, none at 7.52 Å and none at 7.78 Å)", "energy_meV_per_magnetic_atom": -23}, {"order": "spins opposed in all of the Pu–Pu pairs at 4.37 Å, none at 7.52 Å and all at 7.78 Å", "energy_meV_per_magnetic_atom": -22}, {"order": "spins opposed in none of the Pu–Pu pairs at 4.37 Å, all at 7.52 Å and all at 7.78 Å", "energy_meV_per_magnetic_atom": -19.3}, {"order": "spins opposed in all of the Pu–Pu pairs at 4.37 Å, all at 7.52 Å and none at 7.78 Å", "energy_meV_per_magnetic_atom": -13.6}, {"order": "parallel spins", "energy_meV_per_magnetic_atom": 0}]}, "structure": {"cell": {"a": 7.433, "b": 4.39, "c": 7.826, "beta": 108.75}, "sites": [["Na", "1a", 0, 0, 0], ["Na", "1e", 0.5, 0.5, 0], ["Mg", "1f", 0, 0.5, 0.5], ["Pu", "1g", 0.5, 0, 0.5], ["Te", "2m", 0.2378, 0, 0.7262], ["Te", "2n", 0.2503, 0.5, 0.2661]], "relaxed_in": "r²SCAN+rVV10", "starting_structure": "a calculated one from the Alexandria database"}, "ground_state": {"method": "r²SCAN+rVV10", "program": "dft", "energy_above_hull_meV_per_atom": 43}, "notes_on_the_results": {"notes": ["By their coarse meshes of k-points, the list's energies can be several meV off.", "Spins are opposed in all of the Pu–Pu pairs at 4.39 Å. The spins form alternating (010) layers, 4.4 Å apart.", "This is the lowest state found from eight collinear starts. The list's distances and energies, per Pu, are from rougher runs with fewer k-points, on the structure relaxed from parallel spins. With the two compared states relaxed and with the full k-points, this state lies 30 meV per Pu below parallel spins. The list leaves out further states, from −8.2 up.", "In r²SCAN+rVV10, a gap as narrow as this crystal's is often half the real one, or less."]}}